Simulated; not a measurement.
{"formula": "LaMg3Sb3", "space_group": "R-3", "property": "Mössbauer parameters", "of": {"nucleus": "121Sb"}, "method": {"name": "r²SCAN+rVV10", "program": "dft", "known_error": "In our tests its isomer shifts missed 16 measured ones by 0.5 mm/s on average, and its quadrupole couplings missed 83 measured ones of various elements, three of them Sb's, by 10% in the median."}, "notes": ["The parameters are for atoms at rest. Velocities are for the γ ray of 37.13 keV. The coupling is eQVzz, for the ground level's tabulated quadrupole moment Q of −543 mb (Stone, IAEA, INDC(NDS)-0833, 2021).", "The isomer shift is against InSb, from the density at the nucleus by a straight line that is fitted to the measured shifts of 16 sites. In our tests that line put InSb itself at +0.47 mm/s, and not at zero. How well it ranks similar crystals hasn't been tested.", "Spin–orbit coupling is left out, which can move the gradients at and beside Sb. In our tests it moved some heavy elements' by next to nothing, and Bi's in Bi₂Se₃ by over half.", "The remaining notes are on the crystal's structure and ground state.", "Without spin–orbit coupling, a narrow gap in r²SCAN+rVV10 of a compound of Sb, Te, Hg or Tl can be too wide as well as too narrow.", "With spin–orbit coupling a gap in r²SCAN+rVV10 is usually too narrow, so it needn't be nearer the real one than the gap without."], "structure": {"cell": {"a": 8.122, "c": 22.649}, "sites": [["La", "6c", 0, 0, 0.1662], ["Mg", "18f", 0.0041, 0.3263, 0.6221], ["Sb", "18f", 0.0027, 0.3416, 0.4174]], "relaxed_in": "r²SCAN+rVV10", "starting_structure": "a calculated one from the Alexandria database"}, "values": {"sites": {"Sb": {"isomer_shift_mm_per_s": 1.26, "quadrupole_coupling_mm_per_s": 1.8, "Vzz_1e21_V_per_m2": -4.11, "asymmetry": 0.8, "Vzz_axis": "at 27° to its shortest bond (to Mg)"}}}, "ground_state": {"method": "r²SCAN+rVV10", "program": "dft", "energy_above_hull_meV_per_atom": 0, "magnetic_order": "none"}, "notes_on_the_results": {"notes": ["By Löwdin's projections, Sb's valence shell holds 1.71 s and 4.58 p electrons, of which the p orbital along the axis of Vzz holds 1.53 electrons, and the two across it 1.53 each on average. These counts move charge from anions to cations, so they compare only between sites with like neighbours, and to about 0.03 electron. In our tests an imbalance of under 0.2 electron followed the gradient poorly. In a few test crystals an s electron was worth about −19 mm/s of shift, and a p electron +1."]}, "run_times": {"this_property": ["r²SCAN+rVV10 single point with electric field gradients (14 atoms, 98 k-points): 12 s on 16 vCPUs (AMD EPYC).", "r²SCAN+rVV10 single point (14 atoms, 98 k-points): 13 s on 16 vCPUs (AMD EPYC).", "Together these used 6.7 vCPU-minutes."]}}